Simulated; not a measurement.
{"formula": "DyCuAs2", "space_group": "P4/nmm", "property": "electric field gradients and quadrupole couplings", "method": {"name": "r²SCAN", "program": "our DFT code", "known_error": "In our tests on 74 crystals, 83 quadrupole couplings of various elements lay typically 10% from the measured ones, and within 25% four times in five, though small ones can be far off."}, "notes": ["The gradients are for atoms at rest. Vzz is the tensor's principal value of largest size. A coupling is the size of eQVzz/h, for the isotope's tabulated quadrupole moment Q (Stone, IAEA, INDC(NDS)-0833, 2021). A site's number counts its element's sites in the structure's order.", "In our tests on five metals of lanthanides with 4f in the core, each relaxed in both codes, our DFT code's and VASP's gradients at atoms other than the lanthanide and Pt differed by up to a quarter, and small ones and their asymmetries by more.", "Any hyperfine field from the 4f moments of Dy is left out.", "The remaining notes are on the crystal's structure and ground state.", "Dy is calculated as trivalent, with its 4f electrons held in the core, so their moment and levels are left out. Its PAW file is pslibrary's, regenerated with an added f projector that was set by agreement with VASP."], "caution": "Some of these results are doubtful; see the notes after them.", "values": {"sites": {"Dy": {"Vzz_1e21_V_per_m2": null}, "Cu": {"Vzz_1e21_V_per_m2": 0.97, "asymmetry": 0.0, "Vzz_axis": "along c", "isotope": "63Cu", "quadrupole_coupling_size_MHz": 5.14, "highest_NQR_line_MHz": 2.57}, "As1": {"Vzz_1e21_V_per_m2": -29.3, "asymmetry": 0.0, "isotope": "75As", "quadrupole_coupling_size_MHz": 220, "highest_NQR_line_MHz": 110}, "As2": {"Vzz_1e21_V_per_m2": 2.52, "asymmetry": 0.0, "isotope": "75As", "quadrupole_coupling_size_MHz": 18.9, "highest_NQR_line_MHz": 9.47}}}, "structure": {"origin_choice": 2, "cell": {"a": 3.878, "c": 9.87}, "sites": [["Dy", "2c", 0.25, 0.25, 0.2641], ["Cu", "2a", 0.75, 0.25, 0], ["As", "2b", 0.75, 0.25, 0.5], ["As", "2c", 0.25, 0.25, 0.8418]], "relaxed_in": "r²SCAN", "starting_structure": "a measured one from the Crystallography Open Database"}, "ground_state": {"method": "r²SCAN", "program": "our DFT code", "energy_above_hull_meV_per_atom": 0, "magnetic_order_without_4f_moments": "none"}, "notes_on_the_results": {"notes": ["In 10²¹ V/m², Vzz comes out as +2.48 (asymmetry 0.00) at Dy. That isn't given as a value, since the 4f electrons are frozen as a round shell, which leaves out their own gradient.", "By Löwdin's projections, Cu's d orbitals hold 9.75 electrons, and dxy + dx²−y² − (dxz + dyz)/2 − dz² is +0.03, with z along the axis of Vzz. These counts move charge from anions to cations, so they compare only between sites with like neighbours, and to about 0.03 electron. A positive imbalance makes Vzz more positive, but uneven p orbitals, which aren't counted, often outweigh it.", "At As1 and As2, a coarser mesh of k-points may change the gradient by up to a quarter, or by 0.04 × 10²¹ V/m² where it is small."]}, "run_times": {"this_property": ["Our DFT code, r²SCAN single point with electric field gradients (8 atoms, 2,700 k-points): 13 s on 16 vCPUs (AMD EPYC).", "Our DFT code, r²SCAN single point with electric field gradients (8 atoms, 1,280 k-points): 31 s on 4 vCPUs (AMD EPYC).", "Our DFT code, r²SCAN single point (8 atoms, 588 k-points): 24 s on 4 vCPUs (AMD EPYC).", "Together these used 7.1 vCPU-minutes."]}}